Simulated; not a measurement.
{"formula": "MnNiZn", "space_group": "Imm2", "property": "relaxed structure and formation energy", "method": {"name": "r²SCAN", "program": "dft", "known_error": "On magnetic metals in our tests, it missed measured formation enthalpies by 0.08 eV per atom and volumes by 2% on average. Its competing phases and elements may have used any of our builds. Put on one zero, their energies agreed within 0.13 meV per atom in nine of ten, but about one magnetic run in fifty ended in another state."}, "notes": ["A learned potential took the relaxation's first steps, and DFT finished it. No distortion of lower symmetry was looked for, except any that an order of spins or orbitals brings, so the crystal may be unstable against one.", "The hull is built from a list of measured and predicted phases of these elements, in the same method. Most of those were relaxed by a learned potential and then loosely by DFT, which in a few left the potential's cell as it was.", "In our tests the cohesive energies of 22 transition metals missed by 0.4 eV per atom on average, and a compound carries its elements' errors in proportion.", "The states at the Fermi level are averaged over about 0.1 eV.", "The formation energy is relative to antiferromagnetic δ-Mn (lower in r²SCAN than its usual form), ferromagnetic fcc Ni and hcp Zn.", "Our list of phases has no other structure of this formula, so none was compared.", "r²SCAN can give a metal moments that are too large, or that the real one lacks, and can choose the wrong order.", "r²SCAN's large moments on Mn made several metals' volumes over 5% too large in our tests."], "structure": {"cell": {"a": 2.846, "b": 3.257, "c": 8.202}, "sites": [["Mn", "2a", 0, 0, 0], ["Ni", "2a", 0, 0, 0.3412], ["Zn", "2a", 0, 0, 0.6808]], "relaxed_in": "r²SCAN", "before_relaxation": {"source": "a calculated one from the Alexandria database", "space_group": "Imm2", "cell": {"a": 2.768, "b": 3.471, "c": 7.985}, "sites": [["Mn", "2a", 0, 0, 0], ["Ni", "2a", 0, 0, 0.3408], ["Zn", "2a", 0, 0, 0.676]]}}, "values": {"formation_energy_eV_per_atom": -0.217, "energy_above_hull_meV_per_atom": 16, "cohesive_energy_eV_per_atom": 3.34, "band_gap_eV": 0.0, "states_at_fermi_level_per_eV_per_atom": 0.33, "unenhanced_sommerfeld_coefficient_mJ_per_K2_per_mol_of_atoms": 0.77, "density_g_per_cm3": 7.82, "volume_Å3_per_atom": 12.67, "magnetic_order": "ferromagnetic", "kind_of_order_is_decided_in_this_method": true, "net_moment_μB_per_formula_unit": 4.33, "dimensions_of_bonding": 3, "is_polar": true, "nearest_neighbours_Å": {"Mn–Ni": 2.52, "Ni–Zn": 2.53}, "neighbours": {"Mn": "5 Ni (4 at 2.52 and 1 at 2.80 Å), 5 Zn at 2.62 Å and 2 Mn at 2.85 Å", "Ni": "5 Mn (4 at 2.52 and 1 at 2.80 Å), 5 Zn (4 at 2.53 and 1 at 2.79 Å) and 2 Ni at 2.85 Å", "Zn": "5 Ni (4 at 2.53 and 1 at 2.79 Å), 5 Mn at 2.62 Å and 2 Zn at 2.85 Å"}, "lowest_mixture_of_other_formulas": [{"formula": "MnNi", "space_group": "Pm-3m", "share_of_atoms": 0.512, "formation_energy_eV_per_atom": -0.292, "structure_is_from": "the Materials Project"}, {"formula": "Ni16Zn53", "space_group": "Cmce", "share_of_atoms": 0.333, "formation_energy_eV_per_atom": -0.201, "structure_is_from": "the Materials Project"}, {"formula": "MnZn", "space_group": "Pm-3m", "share_of_atoms": 0.155, "formation_energy_eV_per_atom": -0.111, "structure_is_from": "the Materials Project"}], "energy_above_that_mixture_meV_per_atom": 16}, "run_times": {"relaxation_and_ground_state": ["The learned potential PET-OMat, first guess at the structure, which DFT may not use (3 atoms): 10 s on 4 vCPUs (AMD EPYC).", "r²SCAN single point, 10 runs (spin-polarised): from 6 s (3 atoms, 240 k-points) to 20 s (6 atoms, 480 k-points, light settings) on 4 vCPUs (Intel Xeon), summing to 2.4 min.", "r²SCAN single point, 4 runs (spin-polarised): from 10 s to 21 s (both of those: 12 atoms, 256 k-points, light settings) on 16 vCPUs (AMD EPYC), summing to 57 s.", "r²SCAN relaxation (3 atoms, 1,125 k-points, spin-polarised, 11 steps): 49 s on 4 vCPUs (Intel Xeon).", "r²SCAN relaxation, 6 runs (spin-polarised): from 12 s (6 atoms, 525 k-points, 2 steps) to 26 s (6 atoms, 525 k-points, 8 steps) on 16 vCPUs (AMD EPYC), summing to 1.8 min.", "r²SCAN single point with band energies (3 atoms, 5,400 k-points, bands at 811 k-points, spin-polarised): 21 s on 16 vCPUs (AMD EPYC).", "Together these used 64 vCPU-minutes."]}}